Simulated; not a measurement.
{"formula": "Pd6In2Sb", "space_group": "P-62m", "property": "orbital make-up of the electronic states", "method": {"name": "r²SCAN, with Löwdin's projections of the states", "program": "our DFT code", "known_error": "In our tests on 61 crystals, our DFT code and VASP agreed within 0.05 eV on a centre and 1 point on a share nine times in ten, but another choice of orbitals often changes a share by 10 to 60% of itself, and typically moves a centre by 0.1 eV, or by 0.3 for an early metal's d and 0.7 for a metal's p."}, "notes": ["Our DFT code projects the states on free atoms' orbitals, made orthogonal by Löwdin's method, and our own script averages over energy, so counts and shares are approximate.", "A shell's centre is the mean energy of the middle 80% of its filled states, over all its element's atoms, and its marks are the means around their 10% and 90% points. Its count includes its share of the bonds, so a formally empty shell has one too.", "Energies are from the Fermi level, and states are counted down to −12 eV, or −17 for In 5s, In 5p, Sb 5s and Sb 5p. A shell may have gaps between its marks, so its centre is a mean and needn't be a level. Weight in a distant band can pull a mark far out, and the centre too.", "Densities of states are of both spins, and are converged to about 5%, except beside narrow peaks and in dips. Those at the Fermi level are averaged over about 0.1 eV, so beside a steep edge they take in its tail.", "The rest of the states lies in shells that aren't named, such as most elements' outer s, or in no orbital, as between the atoms. Most metals' empty p shells aren't projected on, so their neighbours' counts and shares take in part of that weight.", "These states are calculated without spin–orbit coupling, which would split In 5p and Sb 5p."], "structure": {"cell": {"a": 7.399, "c": 3.237}, "sites": [["Pd", "3f", 0.2842, 0, 0], ["Pd", "3g", 0.6227, 0, 0.5], ["In", "2c", "1/3", "2/3", 0], ["Sb", "1b", 0, 0, 0.5]], "relaxed_in": "r²SCAN", "starting_structure": "a calculated one from the Alexandria database"}, "values": {"filled_shells": {"Pd 4d": {"electrons_per_atom": 9.4, "centre_eV": -2.72, "lower_mark_eV": -4.5, "upper_mark_eV": -1.3}, "In 5s": {"electrons_per_atom": 1.1, "centre_eV": -6.06, "lower_mark_eV": -7.9, "upper_mark_eV": -1.4}, "In 5p": {"electrons_per_atom": 2.0, "centre_eV": -3.27, "lower_mark_eV": -6.2, "upper_mark_eV": -0.6}, "Sb 5s": {"electrons_per_atom": 1.5, "centre_eV": -10.21, "lower_mark_eV": -11.9, "upper_mark_eV": -2.4}, "Sb 5p": {"electrons_per_atom": 3.2, "centre_eV": -4.51, "lower_mark_eV": -6.4, "upper_mark_eV": -0.7}}, "states_at_the_fermi_level_per_eV_per_atom": 0.34, "mean_states_per_eV_per_atom_in_ranges_from_the_fermi_level": {"−1.5 to 0 eV": 0.74, "−0.3 to 0 eV": 0.43, "0 to 0.3 eV": 0.28, "0 to 1.5 eV": 0.24}, "shares_at_the_fermi_level_percent": {"Pd 4d": 44, "In 5p": 21, "Sb 5p": 15, "In 5s": 7, "Sb 5s": 3, "the rest": 10}, "states_at_the_fermi_level_per_eV_per_atom_of_its_element": {"Pd 4d": 0.23, "In 5s": 0.11, "In 5p": 0.32, "Sb 5s": 0.077, "Sb 5p": 0.47}}, "ground_state": {"method": "r²SCAN", "program": "our DFT code", "energy_above_hull_meV_per_atom": 42, "magnetic_order": "none"}, "notes_on_the_results": {"notes": ["Within 1.5 eV of the Fermi level the density of states, per eV and atom and averaged over about 0.1 eV, is highest (2.03) at the lower end of that range. Within 1.5 eV of the Fermi level it is lowest (0.20) at +1.00 eV."]}, "run_times": {"this_property": ["Our DFT code, r²SCAN single point with density of states (9 atoms, 396 k-points, 2,000-point k-mesh for the density of states): 85 s on 4 vCPUs (AMD EPYC)."]}}